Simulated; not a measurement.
{"formula": "Sc2Pt3Al", "space_group": "R-3m", "property": "electric field gradients and quadrupole couplings", "method": {"name": "r²SCAN", "program": "dft", "known_error": "These runs use's own PAW data, which differ from the ground state's."}, "notes": ["The gradients are for atoms at rest. Vzz is the tensor's principal value of largest size. A coupling is the size of eQVzz/h, for the isotope's tabulated quadrupole moment Q (Stone, IAEA, INDC(NDS)-0833, 2021).", "Spin–orbit coupling is left out, which can move the gradients at and beside Pt. In our tests it moved some heavy elements' by next to nothing, and Bi's in Bi₂Se₃ by over half.", "We haven't compared a gradient at Pt with measurement, so the known error doesn't cover it."], "caution": "Some of these results are doubtful; see the notes after them.", "values": {"sites": {"Sc": {"Vzz_1e21_V_per_m2": 0.0}, "Pt": {"Vzz_1e21_V_per_m2": -16.7, "asymmetry": 0.83, "Vzz_axis": "at right angles to c"}, "Al": {"Vzz_1e21_V_per_m2": -1.75, "asymmetry": 0.0, "isotope": "27Al", "quadrupole_coupling_size_MHz": 6.2, "highest_NQR_line_MHz": 1.86}}}, "structure": {"cell": {"a": 5.404, "c": 12.025}, "sites": [["Sc", "6c", 0, 0, 0.3722], ["Pt", "9d", 0.5, 0, 0.5], ["Al", "3a", 0, 0, 0]], "relaxed_in": "r²SCAN", "starting_structure": "a calculated one from the Alexandria database"}, "ground_state": {"method": "r²SCAN", "program": "dft", "energy_above_hull_meV_per_atom": 62, "magnetic_order": "none"}, "notes_on_the_results": {"notes": ["By Löwdin's projections in the DFT code, Pt's d orbitals hold 8.97 electrons, and dxy + dx²−y² − (dxz + dyz)/2 − dz² is +0.10, with z along the axis of Vzz. These counts move charge from anions to cations, so they compare only between sites with like neighbours, and to about 0.03 electron. A positive imbalance makes Vzz more positive, but uneven p orbitals, which aren't counted, often outweigh it.", "At Sc, Vzz is under 0.005 in size, and is counted as zero.", "The gradient at Pt is what is left of large parts that cancel.", "At Al, a coarser mesh of k-points may change the gradient by up to a quarter, or by 0.04 × 10²¹ V/m² where it is small.", "Where the asymmetry is near 1, Vzz's sign and axis say little."]}, "run_times": {"this_property": ["r²SCAN single point with electric field gradients (6 atoms, 16×16×16 k-mesh): 47 s on 4 vCPUs (Intel Xeon).", "r²SCAN single point with electric field gradients on a coarser k-mesh as a check (6 atoms, 13×13×13 k-mesh): 42 s on 4 vCPUs (Intel Xeon).", "r²SCAN single point (6 atoms, 1,024 k-points): 14 s on 4 vCPUs (AMD EPYC).", "Together these used 6.9 vCPU-minutes."]}}